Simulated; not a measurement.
{"formula": "Y2CoRuSi2", "space_group": "P-4m2", "property": "orbital make-up of the electronic states", "method": {"name": "r²SCAN, with Löwdin's projections of the states", "program": "our DFT code", "known_error": "In our tests on 61 crystals, our DFT code and VASP agreed within 0.05 eV on a centre and 1 point on a share nine times in ten, but another choice of orbitals often changes a share by 10 to 60% of itself, and typically moves a centre by 0.1 eV, or by 0.3 for an early metal's d and 0.7 for a metal's p."}, "notes": ["Our DFT code projects the states on free atoms' orbitals, made orthogonal by Löwdin's method, and our own script averages over energy, so counts and shares are approximate.", "A shell's centre is the mean energy of the middle 80% of its filled states, over all its element's atoms, and its marks are the means around their 10% and 90% points. Its count includes its share of the bonds, so a formally empty shell has one too.", "Energies are from the Fermi level, and states are counted down to −12 eV, or −17 for Y 4d and Si 3p. A shell may have gaps between its marks, so its centre is a mean and needn't be a level. Weight in a distant band can pull a mark far out, and the centre too.", "Densities of states are of both spins, and are converged to about 5%, except beside narrow peaks and in dips. Those at the Fermi level are averaged over about 0.1 eV, so beside a steep edge they take in its tail.", "The rest of the states lies in shells that aren't named, such as most elements' outer s, or in no orbital, as between the atoms. Most metals' empty p shells aren't projected on, so their neighbours' counts and shares take in part of that weight.", "The d shell of Y is wide enough to take in part of the neighbours' states, so its weight in the filled states and at the Fermi level can be too high.", "The remaining notes are on the crystal's structure and ground state.", "r²SCAN puts the magnetic metals Cr, Fe and Co too low in energy beside many of their compounds, so one that has been made can seem unstable, most of all where that element is among its competing phases."], "caution": "The crystal's structure or ground state is in some doubt; see the notes after the results.", "values": {"filled_shells": {"Y 4d": {"electrons_per_atom": 2.1, "centre_eV": -2.14, "lower_mark_eV": -6.6, "upper_mark_eV": -0.3}, "Co 3d": {"electrons_per_atom": 8.0, "centre_eV": -1.71, "lower_mark_eV": -3.5, "upper_mark_eV": -0.7}, "Ru 4d": {"electrons_per_atom": 7.5, "centre_eV": -2.85, "lower_mark_eV": -5.2, "upper_mark_eV": -1.0}, "Si 3p": {"electrons_per_atom": 3.0, "centre_eV": -3.23, "lower_mark_eV": -4.9, "upper_mark_eV": -1.0}}, "states_at_the_fermi_level_per_eV_per_atom": 0.43, "mean_states_per_eV_per_atom_in_ranges_from_the_fermi_level": {"−1.5 to 0 eV": 0.99, "−0.3 to 0 eV": 0.51, "0 to 0.3 eV": 0.38, "0 to 1.5 eV": 0.62}, "shares_at_the_fermi_level_percent": {"Y 4d": 51, "Si 3p": 14, "Co 3d": 14, "Ru 4d": 11, "the rest": 10}, "states_at_the_fermi_level_per_eV_per_atom_of_its_element": {"Y 4d": 0.66, "Co 3d": 0.36, "Ru 4d": 0.28, "Si 3p": 0.18}}, "structure": {"cell": {"a": 4.048, "c": 6.657}, "sites": [["Y", "2g", 0, 0.5, 0.322], ["Co", "1a", 0, 0, 0], ["Ru", "1b", 0.5, 0.5, 0], ["Si", "2g", 0, 0.5, 0.8127]], "relaxed_in": "r²SCAN", "starting_structure": "a calculated one from the Open Quantum Materials Database"}, "ground_state": {"method": "r²SCAN", "program": "our DFT code", "energy_above_hull_meV_per_atom": 4, "magnetic_order": "ferromagnetic"}, "notes_on_the_results": {"notes": ["Within 1.5 eV of the Fermi level the density of states, per eV and atom and averaged over about 0.1 eV, is highest (1.72) at −1.35 eV. It stays above half of that from −1.93 to −0.93 eV, which reaches beyond those 1.5 eV. Within 1.5 eV of the Fermi level it is lowest (0.37) at +0.20 eV.", "The remaining notes are on the crystal's structure and ground state.", "DFT often gives a metal weak moments that the real one lacks, so this one's may not be real."]}, "run_times": {"this_property": ["Our DFT code, r²SCAN single point with density of states (6 atoms, 486 k-points, 2,560-point k-mesh for the density of states, spin-polarised): 34 s on 16 vCPUs (AMD EPYC)."]}}